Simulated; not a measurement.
{"formula": "Na3PmBi2Te6", "space_group": "C2/m", "property": "band gap", "method": {"name": "HSE06, without phonons or spin–orbit coupling, but for the values that name the coupling", "program": "Our DFT code (and our DFT code for the ground state's spin–orbit coupling)", "known_error": "In our tests on 56 compounds of Tl, Pb or Bi, HSE06 without spin–orbit coupling missed the measured gap by 0.5 eV on average, and was usually too wide."}, "notes": ["HSE06's band edges were sought on its k-mesh, at points where the ground state's bands lie at or near their edges, and where its own levels pointed to a narrower gap. So a place that symmetry doesn't fix is usually taken from those bands, and is only rough.", "Real 4f levels can lie within the gap, and absorb light below it.", "In our tests on 16 gaps under 4 eV, HSE06 with the coupling was 0.2 eV narrower than measured on average, and it can be 1 eV narrower in an ionic crystal.", "Coordinates of k are in the reciprocal axes of the conventional cell.", "The remaining notes are on the crystal's structure and ground state.", "Pm is calculated as trivalent, with its 4f electrons held in the core, so their moment and levels are left out. Its PAW file is pslibrary's, regenerated with an added f projector that was set by agreement with VASP."], "values": {"band_gap_eV": 2.24, "gap_type": "indirect", "valence_top_at": "zone-boundary point k = (0, 1, 0)", "conduction_bottom_at": "near k = (0.17, 0.47, −0.16)", "least_direct_gap_eV": 2.44, "least_direct_gap_at": "near k = (0.13, 0.49, 0.01)", "band_gap_with_spin_orbit_eV": 1.48, "least_direct_gap_with_spin_orbit_eV": 1.66}, "structure": {"cell": {"a": 7.758, "b": 13.431, "c": 7.896, "beta": 109.07}, "sites": [["Na", "2a", 0, 0, 0], ["Na", "4g", 0, 0.3305, 0], ["Pm", "2d", 0, 0.5, 0.5], ["Bi", "4h", 0, 0.1665, 0.5], ["Te", "4i", 0.2448, 0, 0.7418], ["Te", "8j", 0.2476, 0.332, 0.7398]], "relaxed_in": "r²SCAN+rVV10", "starting_structure": "a calculated one from the Alexandria database"}, "ground_state": {"method": "r²SCAN+rVV10", "program": "Our DFT code, and our DFT code for spin–orbit coupling", "energy_above_hull_meV_per_atom": 6, "band_gap_eV": 2.0, "band_gap_with_spin_orbit_eV": 1.23, "magnetic_order_without_4f_moments": "none"}, "notes_on_the_results": {"notes": ["At their nearest, the two edges' k-points lie 0.30 Å⁻¹ apart.", "The gap with spin–orbit coupling is HSE06's, less the 0.76 eV that the coupling takes from the gap in r²SCAN+rVV10 on this structure. That is only an estimate. The least direct gap with it is estimated in the same way. HSE06 itself wasn't run with the coupling, which the build that ran it can't add with 4f electrons in the core.", "The remaining notes are on the crystal's structure and ground state.", "The earlier builds can't add it with PAW files that hold 4f electrons in the core. The two runs' gaps are 1.23 eV with the coupling and 2.00 eV without it, and the gap that is given adds that change to the ground state's own."]}, "run_times": {"this_property": ["Our DFT code, HSE06 single point with band energies (12 atoms, 3×3×3 k-mesh, bands at 11 k-points): 5.7 min on 16 vCPUs (Intel Xeon)."]}}